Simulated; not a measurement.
{"formula": "Nb2Pd", "space_group": "P4/nmm", "property": "optical response and colour of a metal", "method": {"name": "r²SCAN", "program": "dft", "known_error": "In our tests on 21 metals, its reflectance near 633 nm missed the measured one by 4 percentage points in the median, but by 19 to 28 in copper, TiN and AuAl₂, and in an earlier test by 38 in VN."}, "notes": ["The spectrum is that of independent particles, without local fields or spin–orbit coupling. The free electrons' damping isn't calculated, but taken as 0.1 eV. The transitions between bands are smeared by 0.1 eV, and their lifetimes, which would smooth peaks and dips, are left out.", "A reflectance is a flat surface's at normal incidence, and the colour is that of its mirror reflection in daylight. They and ε are means over polarisations. The film is free-standing and has that mean ε, and the sunlight is AM1.5G. The sphere is far smaller than the wavelength, and a value for a range is a mean over photon energy.", "The lowest plasmon is taken as the first energy at which ε₁ rises through zero with an ε₂ under 2, or under 5 if that zero is sharp. The strongest peak of energy loss can lie far higher. Over 8 eV ε₁ often grazes zero, so the plasmon can be many eV wide, and another zero could have counted. Its energy hasn't been tested against measurement."], "structure": {"origin_choice": 2, "cell": {"a": 3.3, "c": 9.364}, "sites": [["Nb", "2c", 0.25, 0.25, 0.0847], ["Nb", "2c", 0.25, 0.25, 0.7343], ["Pd", "2c", 0.25, 0.25, 0.4149]], "relaxed_in": "r²SCAN", "starting_structure": "a calculated one from the Alexandria database"}, "values": {"unscreened_plasma_energy_of_free_electrons_eV": 4.97, "least_unscreened_plasma_energy_over_polarisations_eV": 4.06, "polarisation_of_plasmon_and_onset": "across c", "lowest_plasmon_eV": 10.55, "interband_onset_eV": null, "reflectance_percent": {"450 nm": 56, "550 nm": 62, "633 nm": 61, "650 nm": 61}, "permittivity_at_633_nm": {"ε1": -0.23, "ε2": 32}, "interband_ε2": {"0.5 eV": 67, "0.75 eV": 57, "1 eV": 42, "1.25 eV": 38, "1.5 eV": 33, "2 eV": 32, "3 eV": 21, "5 eV": 14}, "plasmonic_quality_−ε1/ε2_at_633_nm": 0.01, "colour_CIELAB": {"L*": 82, "a*": 0, "b*": 4, "C*": 4}, "sunlight_absorbed_by_an_opaque_piece_percent": 37, "daylight_through_a_10_nm_film_percent": 15, "width_of_hyperbolic_range_eV": 0.0, "absorption_of_a_small_sphere_in_water_um2_per_um3": {"400 to 700 nm": 11, "700 to 1350 nm": 3.9}, "mean_interband_ε2_from_800_to_2500_nm": 46}, "ground_state": {"method": "r²SCAN", "program": "dft", "energy_above_hull_meV_per_atom": 12, "magnetic_order": "none"}, "notes_on_the_results": {"notes": ["The free electrons' plasma energy is 4.97 eV (5.4 across c and 4.1 along c). The plasmon is given for light polarised across c, where the crystal conducts best. That polarisation's ε₁ first rises through zero at 1.75 eV, but with an ε₂ of 30 that is too damped to count as a plasmon. The lowest zero that is sharp, or has little loss, is the plasmon at 10.55 eV.", "For light polarised across c, the ε₂ of the transitions between bands is already over 1 at 0.3 eV, the lowest energy that is looked at, so no onset is given. A clear window, in which it stays under 1 just above the plasmon, is looked for only where the plasmon lies under 5 eV.", "At 633 nm, by axis, ε is 0.36 + 33i across c and −1.4 + 31i along c.", "The absorption of a small sphere of it in water has no strong, clear peak between 0.5 and 5 eV, but rises to 40 μm² per μm³ by 5 eV. The sphere's plasmon needs ε₁ near −3.5 and a small ε₂.", "From 2.33 eV to 3.00 eV, ε₁ is negative for one polarisation and positive for another, and that is the widest of several such stretches. But to count as hyperbolic it has to be larger in size than ε₂ in both, and no such range is 0.05 eV wide. Within that stretch it comes nearest at 2.50 eV, where ε is −5.4 + 21i across c and 4.9 + 19i along c.", "The remaining notes are on the crystal's structure and ground state.", "The crystal lies 12 meV per atom above another structure of this formula, one from the Materials Project in space group Fmmm."]}, "run_times": {"this_property": ["r²SCAN single point with independent-particle optics (6 atoms, 588 k-points, 147-point k-mesh for the optics, 107 bands, k·p interpolation between the k-points): 47 s on 4 vCPUs (AMD EPYC)."]}}